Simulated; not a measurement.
{"material": "amorphous Si₆₈Mg₃₂ oxide", "family": "silicate glasses and oxynitrides", "design": {"base": "Si", "second": "Mg", "second_percent": 32, "third": null, "third_percent": 0, "fourth": null, "fourth_percent": 0, "nitrogen": 0}, "nominal_atomic_percent": {"Mg": 11.94, "O": 62.69, "Si": 25.37}, "method": "One cell of this glass, which learned potentials quenched from the melt and DFT then relaxed. One cell's values scatter about the glass's. Springs kept the hot anions from pairing. So fast a quench leaves more disorder than a real glass has, and the composition may really crystallise or unmix. VASP then calculated the cells in r²SCAN+rVV10 at one k-point, without spin. A cell counts as relaxed if no force is over 0.15 eV/Å. A learned potential proposes how the ions follow a strain or a field, and directions in which it slides are pinned. That can leave one cell's modulus a fifth too high. The moduli are Voigt's averages, an upper bound. Neighbours are counted within 1.32 times the cation's usual distance to its three nearest anions, and their means are over the cations. The mean bond length averages each kind of bond's median. The formation energy is from the elements' crystals and molecules, whose runs had their own cutoff and k-meshes, with no correction. The electrons' responses are plain r²SCAN's. The spectrum is of independent electrons on a finer mesh, with the empty bands raised by HSE06's shift. Tauc's line is fitted where α is 30,000 to 200,000 per cm, and no gap is given where it ends well below the cells' lowest transitions. The index is at 633 nm, from ε∞ in a finite field, with that spectrum's dispersion.", "check_against_measurements": {"summary": "Against measurements on dense films and bulk glasses of oxides and oxynitrides, this method's mean error, and its root-mean-square error in a change, were: density 1% low and 5% (45 cases); Young's modulus 18% low and 21% (29 cases); index 1% high and 3% (34 cases); dielectric constant κ 3% low and 37% (76 cases); Tauc gap 13% low and 23% (31 cases, and 1 with no value). Over amorphous materials of all sorts, they were 1% high and 2% for 50 bond lengths, and 1% high and 13% for 53 coordination numbers. No formation energy or thermal conductivity was compared.", "properties": {"density": {"bar": "met", "least_change_taken_as_resolved": "12%"}, "Young's modulus": {"bar": "missed, with an error in a change of 21% (23% among films), against a bar of 11% and 64% for predicting no change", "least_change_taken_as_resolved": "26%"}, "refractive index": {"bar": "missed, with an error in a change of 4.1% among films, against a bar of 3.5% and 19% for predicting no change", "least_change_taken_as_resolved": "7%"}, "dielectric constant κ": {"bar": "missed, with an error in a change of 37% (45% among films), against a bar of 15% and 90% for predicting no change", "least_change_taken_as_resolved": "45%"}, "Tauc gap": {"bar": "missed, with an error in a change of 23%, against a bar of 9% and 39% for predicting no change", "least_change_taken_as_resolved": "26%"}, "mean bond length": {"bar": "missed, with an error in a change of 2.7% among films, against a bar of 2% and 22% for predicting no change", "least_change_taken_as_resolved": "4%"}, "mean coordination number": {"bar": "missed, with an error in a change of 13% (15% among films), against a bar of 10% and 69% for predicting no change", "least_change_taken_as_resolved": "17%"}}}, "atoms_in_the_cell": {"Mg": 12, "O": 62, "Si": 25}, "density_g_per_cm3": 2.581, "youngs_modulus_gpa": 78.64, "mean_coordination": 4.162, "mean_bond_length_angstrom": 1.759, "formation_energy_ev_per_atom": -2.974, "bulk_modulus_gpa": 51.936, "shear_modulus_gpa": 31.515, "failures": [], "structure_from_the_learned_potential": {"cubic_cell_side_angstrom": 10.861, "positions_angstrom": {"Mg": [[4.323, 3.788, 5.349], [5.197, 2.225, 1.229], [1.45, 10.193, 0.009], [5.498, 5.901, 1.47], [2.628, 1.197, 5.811], [6.541, 9.365, 1.102], [6.733, 7.014, 9.835], [10.031, 0.233, 6.112], [10.603, 0.915, 9.298], [5.206, 1.865, 8.028], [7.475, 1.228, 10.29], [6.485, 4.736, 7.016]], "O": [[0.174, 3.806, 6.966], [7.012, 7.328, 1.105], [10.407, 9.263, 7.393], [1.617, 6.074, 10.319], [1.652, 7.418, 3.597], [2.13, 5.074, 7.972], [0.448, 5.987, 1.81], [6.432, 10.545, 5.847], [7.364, 5.965, 8.235], [5.309, 6.657, 3.18], [9.459, 8.055, 0.835], [5.197, 3.889, 8.113], [7.935, 8.681, 6.9], [2.236, 9.354, 7.967], [9.241, 10.037, 4.864], [5.406, 9.027, 7.689], [9.753, 1.508, 7.561], [9.436, 4.858, 9.467], [1.276, 7.998, 5.99], [10.82, 9.406, 2.858], [8.659, 7.913, 3.281], [1.645, 0.623, 9.296], [10.133, 3.79, 0.966], [10.342, 4.105, 3.492], [6.025, 7.935, 5.353], [5.583, 2.643, 10.214], [2.564, 9.859, 3.088], [5.132, 10.143, 2.176], [5.507, 2.225, 5.98], [1.165, 0.854, 1.099], [2.605, 3.136, 6.173], [3.641, 7.025, 5.294], [10.546, 9.958, 10.141], [8.563, 4.033, 7.068], [3.081, 5.888, 1.614], [5.579, 5.293, 5.479], [1.135, 10.757, 6.05], [9.294, 2.202, 10.021], [3.38, 4.067, 10.024], [5.897, 8.752, 10.182], [5.616, 5.459, 10.362], [9.708, 6.623, 7.392], [4.821, 4.017, 1.761], [6.76, 1.342, 3.859], [2.157, 3.408, 1.649], [8.779, 8.169, 9.263], [3.614, 0.809, 7.453], [6.255, 0.375, 8.909], [0.983, 1.907, 3.499], [6.996, 1.481, 1.329], [1.7, 8.221, 1.168], [1.461, 5.496, 5.479], [3.47, 1.324, 2.258], [0.786, 3.566, 9.732], [9.819, 2.242, 5.241], [8.154, 10.276, 2.54], [3.293, 4.296, 3.861], [9.206, 1.775, 2.817], [3.916, 10.269, 9.648], [8.04, 10.208, 10.806], [4.254, 0.445, 4.514], [8.751, 5.66, 2.033]], "Si": [[3.926, 10.739, 2.963], [1.424, 8.759, 2.752], [9.265, 9.417, 3.443], [8.853, 5.4, 8.07], [10.091, 3.576, 10.247], [10.169, 4.905, 2.1], [5.158, 6.69, 4.734], [9.215, 8.165, 7.689], [5.783, 0.925, 5.076], [9.213, 9.175, 10.52], [2.84, 10.78, 8.531], [9.756, 2.894, 6.754], [1.729, 6.536, 1.002], [3.341, 4.378, 2.306], [6.426, 9.028, 6.428], [8.451, 7.23, 1.825], [1.982, 4.674, 9.53], [1.867, 1.862, 2.06], [5.002, 4.096, 9.727], [7.783, 1.012, 2.633], [5.44, 9.842, 9.116], [2.071, 6.929, 5.087], [10.33, 2.5, 3.702], [1.652, 4.353, 6.6], [1.115, 9.328, 6.823]]}}, "structure_relaxed_by_dft": {"cubic_cell_side_angstrom": 10.851, "positions_angstrom": {"Mg": [[4.322, 3.784, 5.348], [5.191, 2.214, 1.218], [1.446, 10.179, 0.013], [5.515, 5.885, 1.465], [2.628, 1.192, 5.811], [6.528, 9.356, 1.104], [6.723, 7.006, 9.822], [10.025, 0.223, 6.118], [10.59, 0.907, 9.301], [5.206, 1.871, 8.032], [7.476, 1.225, 10.279], [6.49, 4.724, 7.0]], "O": [[0.174, 3.786, 6.955], [7.003, 7.323, 1.106], [10.401, 9.253, 7.396], [1.598, 6.077, 10.304], [1.653, 7.418, 3.59], [2.122, 5.076, 7.955], [0.436, 5.993, 1.814], [6.432, 10.535, 5.841], [7.353, 5.965, 8.22], [5.299, 6.644, 3.168], [9.454, 8.037, 0.839], [5.191, 3.896, 8.097], [7.929, 8.665, 6.896], [2.248, 9.336, 7.966], [9.231, 10.017, 4.871], [5.4, 9.013, 7.677], [9.736, 1.496, 7.565], [9.411, 4.855, 9.472], [1.275, 7.995, 5.981], [10.806, 9.406, 2.854], [8.657, 7.893, 3.288], [1.641, 0.62, 9.281], [10.132, 3.781, 0.971], [10.328, 4.099, 3.497], [6.022, 7.934, 5.332], [5.568, 2.631, 10.191], [2.563, 9.861, 3.09], [5.133, 10.168, 2.166], [5.513, 2.232, 5.982], [1.161, 0.865, 1.083], [2.608, 3.127, 6.164], [3.638, 7.028, 5.286], [10.54, 9.94, 10.136], [8.552, 4.023, 7.067], [3.07, 5.891, 1.607], [5.571, 5.29, 5.475], [1.14, 10.75, 6.053], [9.28, 2.198, 10.012], [3.374, 4.078, 10.013], [5.885, 8.737, 10.177], [5.627, 5.449, 10.354], [9.708, 6.611, 7.391], [4.812, 4.009, 1.742], [6.765, 1.347, 3.859], [2.14, 3.422, 1.646], [8.766, 8.159, 9.26], [3.625, 0.803, 7.442], [6.262, 0.369, 8.897], [0.985, 1.902, 3.495], [6.99, 1.481, 1.322], [1.693, 8.227, 1.164], [1.457, 5.487, 5.464], [3.462, 1.34, 2.259], [0.783, 3.566, 9.718], [9.807, 2.227, 5.238], [8.136, 10.256, 2.542], [3.296, 4.301, 3.858], [9.204, 1.765, 2.808], [3.924, 10.269, 9.645], [8.028, 10.194, 10.805], [4.256, 0.455, 4.511], [8.73, 5.642, 2.034]], "Si": [[3.92, 10.746, 2.96], [1.421, 8.76, 2.751], [9.252, 9.404, 3.447], [8.842, 5.395, 8.067], [10.08, 3.57, 10.241], [10.156, 4.899, 2.103], [5.153, 6.684, 4.724], [9.21, 8.153, 7.687], [5.787, 0.931, 5.074], [9.205, 9.16, 10.518], [2.845, 10.769, 8.525], [9.742, 2.88, 6.75], [1.716, 6.54, 0.999], [3.336, 4.384, 2.299], [6.425, 9.016, 6.417], [8.44, 7.215, 1.83], [1.974, 4.68, 9.515], [1.86, 1.874, 2.052], [4.995, 4.096, 9.713], [7.779, 1.008, 2.626], [5.441, 9.828, 9.106], [2.066, 6.923, 5.08], [10.32, 2.494, 3.701], [1.647, 4.344, 6.587], [1.119, 9.317, 6.826]]}}, "run_times": ["melt and quench on the learned potential PET-MAD-S 1.6, 6 runs (99 to 102 atoms): 3,602 to 6,885 s each on 4 vCPUs (AMD EPYC, Intel Xeon).", "r²SCAN+rVV10 relaxation in VASP, 6 runs (99 to 102 atoms): 209 to 410 s each on 16 vCPUs (AMD EPYC, Intel Xeon).", "r²SCAN response to a field in VASP, 4 runs (99 to 102 atoms): 480 to 950 s each on 16 vCPUs (Intel Xeon).", "r²SCAN+rVV10 force constants in VASP, 4 runs (99 to 102 atoms): 357 to 541 s each on 16 vCPUs (AMD EPYC, Intel Xeon).", "r²SCAN+rVV10 elastic constants in VASP, 6 runs (99 to 102 atoms): 591 to 962 s each on 16 vCPUs (AMD EPYC, Intel Xeon).", "HSE06 levels in VASP, 4 runs (99 to 102 atoms): 97 to 183 s each on 16 vCPUs (AMD EPYC, Intel Xeon).", "r²SCAN optical spectrum in VASP, 4 runs (99 to 102 atoms): 313 to 469 s each on 16 vCPUs (Intel Xeon).", "r²SCAN response to a field in VASP (again, by damped steps, as the Born charges had missed their sum rule) (102 atoms): 2,446 s on 16 vCPUs (AMD EPYC)."]}